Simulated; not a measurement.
{"title": "S in place of C, by its depth in H-covered 3C-SiC(001)-2×1", "sort": "surface segregation", "process": "epitaxy on 3C-SiC from the vapour, or its doping, pretreatment or contamination", "equation": "S (deep) + C (shallow) → S (shallow) + C (deep)", "surface": "H-covered 3C-SiC(001)-2×1: rows of dimers, eight to a cell, on the face that ends in Si. Each dangling bond bears H.", "series": [{"series": "surface segregation, as the dopant changes (its sublattice: C sites; crystal: 3C-SiC; face: (001)-2×1; cover: H)", "what_changes": "the dopant", "here": "S"}], "method": {"slab": "The slab has 14 atomic layers, and was built at the bulk's r²SCAN+rVV10 lattice constants. Its lowest two layers are held, as is the underside's ending of H. The top's reconstruction and cover were chosen, and weren't tested against others. The dopant was relaxed from the lattice's sites, and from those with four neighbours in the lattice also with one bond stretched. No other form, such as an interstitial, was searched for. For this record DFT relaxed all but the 64 held atoms of the slab's 272 (Si₁₁₂C₁₁₁H₄₈S), in a periodic cell of 12.31 by 12.31 Å at 90° (1.52 nm²) that is 30 Å high.", "dft": "Plane-wave PAW DFT in our DFT code, with a cutoff of 510 eV (around which the plane waves fade out), a 2×2 mesh of k-points shifted from Γ by 0.5 and 0.5 of a step, Gaussian smearing of 0.02 eV and a dipole correction. Structures were converged on r²SCAN+rVV10's own forces, to 0.03 eV/Å unless a doubt says otherwise, by our optimiser, in which a learned potential only chooses the next point. Each energy is then a single point with a search for lower electronic states, magnetic ones included. The values in HSE06-D3(BJ), rev-vdW-DF2 and RPBE are such single points on r²SCAN+rVV10's structures, and not those methods' own minima or saddles. RPBE has no dispersion term, so can put a state that dispersion binds, as it does a large adsorbed molecule, far too high.", "search": "Each slab was relaxed by DFT from the built lattice, with no search for rebuilt forms, so a lower form may exist."}, "known_errors": ["This sort of step missed our check against measurements. Against 6 measured segregation enthalpies on Si(001) and Ge(001), r²SCAN+rVV10 was off by 0.29 eV on average (53% of their mean size), and too low in 4. On the same structures the error was 0.30 eV (53%) in HSE06-D3(BJ), 0.26 eV (47%) in rev-vdW-DF2, 0.28 eV (51%) in RPBE. Of 9 differences over 0.3 eV between those cases, r²SCAN+rVV10 had the right sign in 8, and was off by 0.39 eV (72%) on average. The references are all one laboratory's, from growth that may not have reached equilibrium, and no compound was checked.", "On our structures, mostly of non-metals, VASP's single points repeated 133 of r²SCAN+rVV10's barriers to 0.008 eV on average (1% of their mean size), and 159 reaction energies to 0.012 eV (1%). A finer k-mesh moved such values by under 0.01 eV on average (under 1%), and by 0.17 eV at most.", "Segregation energies can depend more on the k-mesh than that average, where the dopant gives a carrier. A dopant can also give its carrier to the surface's own states, and its energy then needn't have levelled off by the deep reference's layer.", "Energies are electronic ones, extrapolated to no smearing, with no zero-point, thermal or entropy terms and no spin–orbit coupling. They hold for this slab and coverage, and the slab's size wasn't varied for this case."], "values": [{"quantity": "segregation energy to the second atomic layer", "definition": "The neutral slab's energy with the S atom there, less that with it in the eighth atomic layer, so it's negative where the shallower site is favoured. There is one S atom to 152 Å² of the face, so neither state is the dilute bulk's. Where a layer has several such sites, the lowest counts.", "eV": {"r²SCAN+rVV10": -0.41, "HSE06-D3(BJ)": -0.34, "rev-vdW-DF2": -0.26, "RPBE": -0.22}, "agreement": "The slab's 3 methods with dispersion agree on the sign, and span 0.15 eV, or 37% of r²SCAN+rVV10's value. RPBE, without dispersion, has the same sign as r²SCAN+rVV10."}, {"quantity": "segregation energy to the fourth atomic layer (between the dimer rows)", "definition": "As for the value before, at this site.", "eV": {"r²SCAN+rVV10": -0.11, "HSE06-D3(BJ)": -0.13, "rev-vdW-DF2": -0.06, "RPBE": 0.0}, "agreement": "The slab's 3 methods with dispersion agree on the sign, and span 0.07 eV, or 64% of r²SCAN+rVV10's value."}, {"quantity": "segregation energy to the fourth atomic layer (under a dimer row)", "definition": "As for the value before, at this site.", "eV": {"r²SCAN+rVV10": 0.39, "HSE06-D3(BJ)": 0.37, "rev-vdW-DF2": 0.43, "RPBE": 0.44}, "agreement": "The slab's 3 methods with dispersion agree on the sign, and span 0.06 eV, or 15% of r²SCAN+rVV10's value. RPBE, without dispersion, has the same sign as r²SCAN+rVV10."}, {"quantity": "segregation energy to the sixth atomic layer", "definition": "As for the value before, at this site.", "eV": {"r²SCAN+rVV10": -0.03, "HSE06-D3(BJ)": -0.03, "rev-vdW-DF2": -0.03, "RPBE": -0.04}, "agreement": "The slab's 3 methods with dispersion agree on the sign, and span 0.00 eV."}], "notes": ["HSE06-D3(BJ)'s values are less sure, since the program warned of the state “S in the fourth atomic layer (between the dimer rows)”, the state “S in the fourth atomic layer (under a dimer row)”, the state “S in the sixth atomic layer” and the state “S in the eighth atomic layer” (gap may close)."], "states": {"about": "All of these are r²SCAN+rVV10's, unless a key names another method. An atom's number is its place in the cell, and a bonded neighbour is any atom within about 1.3 times the sum of the covalent radii, which at a saddle can be a mere contact. Bader's charges are left out where their basins were doubtful, and on a slab with covalent bonds between like atoms, where their signs can mislead. Löwdin's are on another scale, and are too positive by the electrons that their orbitals miss, as their mean shows. A slab's gap and edges are those of the whole thin slab at its k-points, surface states and underside included, so they aren't the material's own. Those points omit Γ, so they can overstate even the slab's gap, and serve only to compare states. The dipole is the whole cell's, and is positive where its positive end is on top.", "each": [{"state": "S in the second atomic layer", "formula": "Si₁₁₂C₁₁₁H₄₈S", "forms_relaxed_by_dft": 2, "bonded_neighbours_Å": {"S23": "Si38 2.17, Si7 2.17, Si39 2.21"}, "loewdin_charges_e": {"S23": -0.07, "mean of all atoms": 0.04}, "gap_eV": {"r²SCAN+rVV10": 0.54, "HSE06-D3(BJ)": 0.84}, "band_edges_from_the_vacuum_eV": {"r²SCAN+rVV10": {"highest_filled": -4.0, "lowest_empty": -3.47}, "HSE06-D3(BJ)": {"highest_filled": -4.15, "lowest_empty": -3.31}}, "dipole_e_Å": -1.03, "positions_Å": "Si7 6.58 2.83 20.97; S23 6.09 4.71 19.99; Si38 4.44 4.59 18.59; Si39 7.80 4.64 18.59"}, {"state": "S in the fourth atomic layer (between the dimer rows)", "formula": "Si₁₁₂C₁₁₁H₄₈S", "forms_relaxed_by_dft": 2, "bonded_neighbours_Å": {"S58": "Si42 2.21, Si38 2.21, Si74 2.23, Si75 2.23"}, "loewdin_charges_e": {"S58": -0.06, "mean of all atoms": 0.04}, "gap_eV": {"r²SCAN+rVV10": 0.27, "HSE06-D3(BJ)": 0.37}, "band_edges_from_the_vacuum_eV": {"r²SCAN+rVV10": {"highest_filled": -3.33, "lowest_empty": -3.06}, "HSE06-D3(BJ)": {"highest_filled": -3.22, "lowest_empty": -2.84}}, "dipole_e_Å": -0.59, "positions_Å": "Si38 4.62 4.36 18.93; Si42 4.62 7.95 18.93; S58 4.62 6.16 17.63; Si74 2.82 6.16 16.31; Si75 6.41 6.16 16.30"}, {"state": "S in the fourth atomic layer (under a dimer row)", "formula": "Si₁₁₂C₁₁₁H₄₈S", "forms_relaxed_by_dft": 2, "bonded_neighbours_Å": {"S59": "Si39 2.20, Si43 2.20, Si76 2.21, Si75 2.21"}, "loewdin_charges_e": {"S59": -0.03, "mean of all atoms": 0.04}, "gap_eV": {"r²SCAN+rVV10": 0.3, "HSE06-D3(BJ)": 0.39}, "band_edges_from_the_vacuum_eV": {"r²SCAN+rVV10": {"highest_filled": -3.41, "lowest_empty": -3.11}, "HSE06-D3(BJ)": {"highest_filled": -3.28, "lowest_empty": -2.89}}, "dipole_e_Å": -0.66, "positions_Å": "Si39 7.69 4.35 18.83; Si43 7.69 7.96 18.83; S59 7.69 6.16 17.57; Si75 5.87 6.16 16.32; Si76 9.52 6.16 16.32"}, {"state": "S in the sixth atomic layer", "formula": "Si₁₁₂C₁₁₁H₄₈S", "forms_relaxed_by_dft": 2, "bonded_neighbours_Å": {"S87": "Si71 2.21, Si75 2.21, Si102 2.21, Si103 2.22"}, "loewdin_charges_e": {"S87": -0.04, "mean of all atoms": 0.04}, "gap_eV": {"r²SCAN+rVV10": 0.35, "HSE06-D3(BJ)": 0.45}, "band_edges_from_the_vacuum_eV": {"r²SCAN+rVV10": {"highest_filled": -3.58, "lowest_empty": -3.23}, "HSE06-D3(BJ)": {"highest_filled": -3.47, "lowest_empty": -3.01}}, "dipole_e_Å": -0.78, "positions_Å": "Si71 6.14 2.82 16.70; Si75 6.14 6.41 16.70; S87 6.15 4.62 15.42; Si102 4.35 4.62 14.14; Si103 7.96 4.62 14.15"}, {"state": "S in the eighth atomic layer", "formula": "Si₁₁₂C₁₁₁H₄₈S", "forms_relaxed_by_dft": 4, "bonded_neighbours_Å": {"S123": "Si139 2.21, Si140 2.21, Si103 2.21, Si107 2.21"}, "loewdin_charges_e": {"S123": -0.05, "mean of all atoms": 0.04}, "gap_eV": {"r²SCAN+rVV10": 0.32, "HSE06-D3(BJ)": 0.42}, "band_edges_from_the_vacuum_eV": {"r²SCAN+rVV10": {"highest_filled": -3.65, "lowest_empty": -3.34}, "HSE06-D3(BJ)": {"highest_filled": -3.54, "lowest_empty": -3.12}}, "dipole_e_Å": -0.94, "positions_Å": "Si103 7.69 4.35 14.54; Si107 7.69 7.96 14.54; S123 7.69 6.16 13.26; Si139 5.90 6.16 11.97; Si140 9.49 6.16 11.97"}]}, "run_times": ["r²SCAN+rVV10 relaxation in our DFT code, with the learned potential PET-MAD choosing the steps, 12 runs (272 atoms): 410 to 693 s each on 16 vCPUs (AMD EPYC 9755).", "r²SCAN+rVV10 single point in our DFT code, with a search for lower electronic states, 12 runs (272 atoms): 731 to 1,663 s each on 16 vCPUs (AMD EPYC 9755).", "rev-vdW-DF2 single point in our DFT code, with a search for lower electronic states, 5 runs (272 atoms): 327 to 712 s each on 16 vCPUs (AMD EPYC 9755, Intel Xeon 6975P-C, Intel Xeon Platinum 8488C).", "RPBE single point in our DFT code, with a search for lower electronic states, 5 runs (272 atoms): 289 to 466 s each on 16 vCPUs (AMD EPYC 9755, Intel Xeon 6975P-C).", "HSE06-D3(BJ) single point in our DFT code, with a search for lower electronic states, 5 runs (272 atoms): 32 to 33 s each on one H100."]}